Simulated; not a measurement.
{"formula": "Sc6Fe2In", "space_group": "Immm", "property": "magnetocrystalline anisotropy and orbital moments", "method": {"name": "r²SCAN with spin–orbit coupling, in the projected form, by second variation, summed by tetrahedra", "program": "dft", "known_error": "On 20 ferromagnetic metals in our tests, given their measured structures and orders, it had the measured easy direction for 16 and the anisotropy constant within a factor of two for 10, but another order can reverse its sign. r²SCAN has no unique form for spins that can tilt. On 60 random magnets with small cells, in the DFT code but with smearing, older PAW data and coarser k-meshes, the spin–orbit part in its multicollinear form, which we trust less, differed from the projected form's by a median of 21%, and had the other sign for 6. In the projected form, second variation came within 10% of self-consistent runs for 56 of the 58 of those that had both."}, "notes": ["The anisotropy is for 0 K, and includes the dipolar energy. We haven't tested the orbital moments against measurements.", "An element's sites are numbered as they come in the structure.", "The remaining notes are on the crystal's structure and ground state.", "r²SCAN puts the magnetic metals Cr, Fe and Co too low in energy beside many of their compounds, so one that has been made can seem unstable, most of all where that element is among its competing phases.", "r²SCAN can give a metal moments that are too large, or that the real one lacks, and can choose the wrong order."], "structure": {"cell": {"a": 8.944, "b": 8.924, "c": 9.482}, "sites": [["Sc", "8l", 0, 0.286, 0.239], ["Sc", "8m", 0.2046, 0, 0.1868], ["Sc", "8n", 0.2856, 0.3106, 0], ["Fe", "4g", 0, 0.1256, 0], ["Fe", "4i", 0, 0, 0.3847], ["In", "2b", 0, 0.5, 0.5], ["In", "2d", 0.5, 0, 0.5]], "relaxed_in": "r²SCAN", "starting_structure": "a calculated one from the Alexandria database"}, "values": {"anisotropy_constant_MJ_per_m3": 0.022, "anisotropy_energy_meV_per_magnetic_atom": 0.013, "easy_axis": "c", "hard_axis": "b", "direction_is_clear_of_the_k_point_error": true, "spin_magnetisation_T": 0.08, "orbital_moments_μB": {"spins along c": {"Sc1": 0.0, "Sc3": -0.006, "Fe1": 0.049, "Fe2": 0.041}, "spins along a": {"Sc1": -0.003, "Sc3": -0.001, "Fe1": 0.047, "Fe2": 0.041}}}, "ground_state": {"method": "r²SCAN", "program": "dft", "energy_above_hull_meV_per_atom": 56, "magnetic_order": "ferromagnetic"}, "notes_on_the_results": {"notes": ["Spin–orbit coupling is added to the collinear state by second variation. In r²SCAN the spin moments within atomic spheres are Sc1 −0.18, Sc2 −0.27, Sc3 −0.30, Fe1 2.24, Fe2 2.06 μB.", "The easiest direction is c. Spins along a cost 0.0132 meV per magnetic atom more, and along b, the hardest, 0.0618. The barrier between the first two is K = 0.0224 MJ/m³, to within about 0.0037 from the k-points and how they are summed.", "In meV per magnetic atom, the energy along a less that along c is made of −0.0196 from spin–orbit coupling in second variation with smearing, +0.0043 from removing the smearing and +0.0285 from the dipolar fields between the atoms (without a sample's shape). Half the change in each element's spin–orbit energy is Sc −0.0068, Fe −0.0017, In −0.0107. That splits what two elements cause together equally between them, and would add up to the first part if second order were exact.", "Orbital moments are means over a site's atoms, projected on orthogonalised (Löwdin) atomic orbitals, in second variation, and positive where parallel to the atom's spin.", "The anisotropy field 2|K|/M would be 0.66 T and the hardness 1.98, but no field, magnetic hardness or energy product is given as a value where μ₀M is under 0.2 T.", "The dipolar part is summed over the spin density of the run without spin–orbit coupling. It leaves out each atom's field on itself, taking an atom to be all the points that lie nearest to it. With touching spheres as the atoms, it would be +0.0338 meV per magnetic atom, in place of +0.0285.", "In its projected form, r²SCAN sees the spin density only along the direction that is being tested, so a tilt of the spins away from that direction has no exchange field.", "The finest k-mesh has 864 points. The directions' energies are summed on it by tetrahedra, which have no smearing but converge more slowly with the k-mesh. The density, the spin and orbital moments and the elements' shares have a Gaussian smearing of 0.1 eV. The PAW data and the cutoff, of 561 eV, are the defaults of the DFT code."]}, "run_times": {"this_property": ["r²SCAN single point (18 atoms, 108 k-points, spin-polarised): 87 s on 8 vCPUs (Intel Xeon).", "NumPy and SciPy, dipolar sum over the spin density: 21 s on 8 vCPUs (Intel Xeon).", "r²SCAN single point with force-theorem magnetic anisotropy, continued from the converged state (18 atoms, 108 k-points, 864-point k-mesh for the non-self-consistent bands, spin-polarised): 11 min on 8 vCPUs (Intel Xeon).", "Together these used 1.7 vCPU-hours."]}}